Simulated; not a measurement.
{"film": "amorphous In–Ga–Zn oxide (In:Ga:Zn = 1:3:2)", "defect": "an oxygen vacancy", "method": "Plane-wave PAW DFT in VASP 6.6.1, with the potentials In_d, Ga_d_GW, Zn, O and H, at 450 eV, in a periodic amorphous cell of about 72 metal atoms, made self-consistent at the one k-point (¼, ¼, ¼). Each run begins with a rough one in PBEsol, which in a charged cell gives a BRMIX warning, as it starts from neutral atoms. Every run is a single point at a structure that r²SCAN relaxed in our DFT code, in a cell that a learned potential had quenched. A defect's structure is a minimum from a search about one site. It needn't be the lowest there, nor its charge the stable one. The cell has one defect for about 100 O, and a uniform background cancels any charge. Its O are matched to the perfect film's by the least movement, which also names any vacant site, and a distance from the defect is from the nearest of that site and its H. The O K edge is the absorption of X-rays by one O's 1s electron, in the dipole approximation, as the mean of three polarisations. The cell is made self-consistent, without spin, with a whole 1s electron or half of one taken from that O and from the cell, in the meta-GGA r²SCAN or LAK. With that density held, the empty levels are found at four special k-points. A line's energy is its level, plus the cost in total energy of the whole hole in the same functional, plus one constant for each method, which puts crystalline ZnO's highest peak at 537.6 eV, the median of seven published spectra, which span 1.1 eV. Lines are Gaussians, 1 eV wide at half height, and there are no vibrations or excitations of a second electron. Everything is for 528 to 548 eV. The edge is where the cross-section first reaches 0.25 Mb, the mean energy is weighted by it, and a peak is a maximum that stands out by 3% of the highest. An initial-state shift is the depth of r²SCAN's 1s level with no hole, less the mean in the perfect cell. For that, the levels of the half of the atoms that lie furthest from the defect are aligned with the perfect cell's. The O is the hydroxyl's, or at a vacancy the one within 4 Å whose level the vacancy changes most, up or down. It's compared with the O at the same site of the perfect film. A film's spectrum would be the mean over all its O. The initial-state shifts aren't corrected for the charged defect's periodic images or background. In, Ga and Zn count as bonded to O within 2.65, 2.35 and 2.5 Å, and to H within 2.45, 2.2 and 2.25, and H to O within 1.3.", "film's_making": "The film is modelled by 8 cubic, periodic and stoichiometric cells of 168 atoms, with no surface and no hydrogen of their own. A learned potential cooled each from a melt, at 10 K/ps from 1,900 to 700 K, at no pressure. r²SCAN relaxed the cells to zero pressure, though a cube keeps a shear stress of about 1 GPa, and aged them: it put a vacancy (neutral, and +2) or a proton at each O, or a hydride beside each metal atom, relaxed, undid that and relaxed again, and kept any form that was over 0.04 eV lower with no O–O or metal–metal bond. A wider search can still find lower ones. A sputtered or ALD film isn't made so, and its structure may differ.", "known_errors": "At three sites in r²SCAN with a whole hole, a 3×3×3 mesh in place of the four k-points changed the cross-section by 1% on average, and moved the edge and peaks by at most 0.1 eV, though a faint peak can come or go. No larger cell was tried, and no second code has repeated a spectrum.", "lab_check": "Six measured peaks of crystalline β-Ga₂O₃, In₂O₃ and Mg(OH)₂ were compared with our nearest ones. On the scale that we had fixed beforehand, from the highest peaks of ZnO and MgO, r²SCAN's with a whole hole were 1.0 eV off on average, or 30% of the peaks' spacing, which misses our bar of 15%. That matched different peaks of MgO, so after seeing the spectra we set the scale here on ZnO alone. On it the miss is 0.5 eV (15%) with a whole hole in either functional, which is no fresh test. Half a hole does as well on the oxides, but gives no separate first peak in the hydroxide. The heights weren't checked, and we found no measured spectrum of a film like these or of a defect.", "series": "O K edges: oxygen vacancies in amorphous In–Ga–Zn oxide (In:Ga:Zn = 1:3:2)", "cell": {"name": "cell 8, site 108, from a later search", "atoms_with_no_defect": "In12 Ga36 Zn24 O96", "side_Å": 12.84, "film's_density_g/cm³": 5.48}, "charge": "+2", "metals_about_the_vacant_site_in_the_perfect_film": "InGa2Zn", "atoms_within_4_Å_of_the_defect_or_described_below,_by_their_numbers_in_this_cell,_xyz_in_Å": "the vacant site: 0.00 0.00 0.00; O 164: -0.52 1.12 -0.62; In 2: 1.31 1.51 0.40; Ga 34: -2.16 0.86 0.17; Zn 56: 1.79 -0.95 -1.25; Ga 25: -0.48 -0.53 2.33; O 83: -2.00 -0.65 1.22; O 94: 0.17 -2.04 1.49; O 92: 0.72 0.81 2.33; O 107: 2.51 -0.62 0.51; In 1: -1.10 -2.47 -0.23; O 124: 0.64 -2.46 -1.42; Zn 63: -0.26 1.52 -2.54; O 120: 1.06 0.06 -2.86; Ga 43: 2.01 -2.11 1.49; O 142: -1.81 -1.74 -2.13; O 140: 2.46 1.82 -1.31; O 121: -2.34 2.25 1.34; O 78: 0.61 3.28 1.44; O 72: -3.51 0.48 -1.03; In 0: -0.04 -1.73 -3.38", "about_this_form": ["The film doesn't go back once this defect is undone, so its changes include a lasting rearrangement."], "O": "atom 83", "is": "the most changed O within 4 Å", "neighbours_(and_how_many_O_each_metal_has)": "Ga at 1.85 Å (4 O), Ga at 1.89 Å (4 O), Ga at 1.98 Å (5 O), In at 2.49 Å (6 O)", "from_the_defect_Å": 2.43, "in_the_perfect_film": "Ga at 1.88 Å (5 O), Ga at 1.92 Å (5 O), Ga at 1.93 Å (5 O), In at 2.39 Å (6 O)", "moved_from_there_Å": 0.16, "initial-state_shift_in_r²SCAN_eV": 0.78, "of_which_the_change_from_the_perfect_film_eV": 0.74, "absorption_in_the_perfect_film": {"cross-section_in_Mb_at_every_0.5_eV_from_528_eV": {"r²SCAN, whole hole": "0.00 0.00 0.00 0.00 0.00 0.00 0.00 0.02 0.07 0.17 0.34 0.62 1.03 1.26 1.10 0.77 0.62 0.56 0.55 0.61 0.66 0.66 0.59 0.52 0.56 0.63 0.69 0.76 0.75 0.76 0.84 0.86 0.76 0.58 0.44 0.40 0.38 0.37 0.35 0.31 0.30", "r²SCAN, half a hole": "0.00 0.00 0.00 0.00 0.00 0.00 0.02 0.05 0.11 0.20 0.31 0.52 0.90 1.16 1.09 0.93 0.78 0.66 0.65 0.67 0.69 0.70 0.62 0.59 0.62 0.69 0.81 0.87 0.86 0.88 0.95 1.06 1.04 0.78 0.61 0.54 0.51 0.47 0.41 0.38 0.38", "LAK, whole hole": "0.00 0.00 0.00 0.00 0.00 0.00 0.00 0.02 0.08 0.19 0.36 0.65 1.04 1.19 0.96 0.70 0.61 0.57 0.55 0.59 0.63 0.62 0.55 0.49 0.53 0.60 0.65 0.71 0.72 0.73 0.79 0.83 0.77 0.60 0.44 0.40 0.38 0.37 0.33 0.30 0.29"}, "peaks_in_eV_(and_Mb)": {"r²SCAN, whole hole": "534.5 (1.26), 538.2 (0.66), 543.3 (0.86)", "r²SCAN, half a hole": "534.6 (1.17), 538.3 (0.71), 543.7 (1.09)", "LAK, whole hole": "534.4 (1.19), 538.1 (0.63), 543.5 (0.83)"}, "edge_eV": {"r²SCAN, whole hole": 532.75, "r²SCAN, half a hole": 532.74, "LAK, whole hole": 532.69}, "mean_energy_eV": {"r²SCAN, whole hole": 539.52, "r²SCAN, half a hole": 539.9, "LAK, whole hole": 539.52}}, "absorption_with_the_defect": {"cross-section_in_Mb_at_every_0.5_eV_from_528_eV": {"r²SCAN, whole hole": "0.00 0.00 0.00 0.00 0.00 0.00 0.00 0.00 0.01 0.06 0.19 0.45 0.82 1.17 1.28 1.16 0.95 0.85 0.85 0.91 0.98 0.82 0.61 0.48 0.47 0.50 0.53 0.57 0.64 0.71 0.65 0.53 0.44 0.38 0.35 0.34 0.33 0.31 0.31 0.32 0.31", "r²SCAN, half a hole": "0.00 0.00 0.00 0.00 0.00 0.00 0.00 0.01 0.04 0.11 0.21 0.36 0.59 0.89 1.14 1.17 1.06 0.95 0.91 1.07 1.19 1.05 0.80 0.69 0.65 0.62 0.65 0.75 0.84 0.83 0.78 0.71 0.60 0.50 0.44 0.43 0.40 0.39 0.39 0.37 0.35", "LAK, whole hole": "0.00 0.00 0.00 0.00 0.00 0.00 0.00 0.00 0.02 0.07 0.22 0.49 0.85 1.16 1.20 1.04 0.89 0.83 0.83 0.89 0.93 0.78 0.58 0.48 0.45 0.47 0.50 0.55 0.60 0.67 0.63 0.53 0.44 0.38 0.35 0.34 0.33 0.31 0.31 0.31 0.30"}, "peaks_in_eV_(and_Mb)": {"r²SCAN, whole hole": "534.9 (1.28), 537.9 (0.98), 542.5 (0.71)", "r²SCAN, half a hole": "535.3 (1.19), 538.0 (1.19), 542.2 (0.85)", "LAK, whole hole": "534.8 (1.22), 537.8 (0.94), 542.6 (0.67)"}, "edge_eV": {"r²SCAN, whole hole": 533.14, "r²SCAN, half a hole": 533.15, "LAK, whole hole": 533.06}, "mean_energy_eV": {"r²SCAN, whole hole": 539.07, "r²SCAN, half a hole": 539.51, "LAK, whole hole": 539.06}}, "change_from_the_perfect_film_eV": {"edge": {"r²SCAN, whole hole": 0.39, "r²SCAN, half a hole": 0.41, "LAK, whole hole": 0.37}, "mean energy": {"r²SCAN, whole hole": -0.46, "r²SCAN, half a hole": -0.39, "LAK, whole hole": -0.46}}, "run_times": ["r²SCAN ground state, with core levels and field gradients, in VASP, 2 runs (167 to 168 atoms): 898 to 909 s each on 16 vCPUs (AMD EPYC, Intel Xeon).", "r²SCAN single point with a core hole, and its absorption at that density, in VASP, 2 runs (167 to 168 atoms): 2,522 to 3,172 s each on 16 vCPUs (AMD EPYC, Intel Xeon).", "r²SCAN single point with half a core hole, and its absorption at that density, in VASP, 2 runs (167 to 168 atoms): 2,258 to 2,889 s each on 16 vCPUs (Intel Xeon).", "LAK single point with a core hole, and its absorption at that density, in VASP, 2 runs (167 to 168 atoms): 2,571 to 3,547 s each on 16 vCPUs (AMD EPYC).", "LAK ground state, with core levels and field gradients, in VASP, 2 runs (167 to 168 atoms): 727 to 836 s each on 16 vCPUs (Intel Xeon)."]}